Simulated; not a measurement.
{"formula": "Na2Sr2USe6", "space_group": "C2/m", "property": "refractive index and optical absorption", "method": {"name": "r²SCAN+rVV10 by independent particles, moved to HSE06's gap, without excitons, local fields, phonons or spin–orbit coupling", "program": "dft", "known_error": "In our tests on 54 crystals with direct gaps over 1.2 eV, it missed the refractive index measured below the gap by 3% on average, while Abbe numbers were about a quarter too high, and absorption near the edge was often only half the measured."}, "notes": ["The onsets share the error of HSE06's gap. In our three tests on gaps that end in an empty f level, HSE06 without spin–orbit coupling lay 0 to 1.1 eV above the measured optical gap.", "Coordinates of k are in the reciprocal axes of the conventional cell.", "The remaining notes are on the crystal's structure and ground state.", "With spin–orbit coupling a gap in r²SCAN+rVV10 is usually too narrow, so it needn't be nearer the real one than the gap without."], "caution": "Some of these results are doubtful; see the notes after them.", "structure": {"cell": {"a": 7.575, "b": 12.673, "c": 7.129, "beta": 110.73}, "sites": [["Na", "4g", 0, 0.1752, 0], ["Sr", "4h", 0, 0.3361, 0.5], ["U", "2c", 0, 0, 0.5], ["Se", "4i", 0.2106, 0, 0.2657], ["Se", "8j", 0.2281, 0.1498, 0.7381]], "relaxed_in": "r²SCAN+rVV10", "starting_structure": "a calculated one from the Alexandria database"}, "values": {"refractive_index_at_long_wavelengths": 2.37, "electronic_permittivity": 5.6, "refractive_index_at_589_nm": 2.73, "refractive_index_at_589_nm_by_polarisation": {"at 9° from c": 2.65, "nearly perpendicular to the bc plane": 2.72, "along b": 2.81}, "birefringence_at_long_wavelengths": 0.087, "birefringence_at_589_nm": 0.161, "abbe_number": null, "onset_of_direct_absorption_at_1_per_μm_eV": 2.31, "onset_above_band_gap_eV": 0.39, "onset_of_direct_absorption_at_10_per_μm_eV": 2.41, "direct_absorption_at_589_nm_per_μm": 0.35, "efficiency_of_an_ideal_solar_cell_0.5_μm_thick_by_direct_absorption_percent": 16.7}, "ground_state": {"method": "r²SCAN+rVV10", "program": "dft", "energy_above_hull_meV_per_atom": 90, "magnetic_order": "none"}, "notes_on_the_results": {"notes": ["Every transition is moved up by 1.08 eV, which makes the least direct gap 1.92 eV, as in HSE06. That is also its band gap.", "The transition across r²SCAN+rVV10's least direct gap, at the zone-boundary point k = (0.5, 0.5, −0.5), is forbidden or nearly so: its Kane energy 2|p|²/m is under 0.01 eV. No transition at that point up to 3.0 eV higher has a mean Kane energy of 1 eV.", "Direct absorption that is under 1 per μm, but can still matter in a thick piece, begins at the least direct gap of 1.92 eV.", "The polarisations' onsets lie close together: their spread, from where one reaches 1 per μm to where all do, is 0.04 eV.", "Up to 9 eV, the mean ε₂, smoothed by 0.1 eV, has peaks of 4.8 at 2.9 eV, 4.2 at 3.4 eV and 4.9 at 5.1 eV.", "Light of 589 nm lies above the direct gap, so the index there is the real part of a complex one, which we haven't tested and which can change fast with the wavelength. The mean index rises by 0.1895 from 656 to 486 nm, for an Abbe number of 9.1, which doesn't count, since the crystal absorbs at or near those wavelengths.", "Sunlight (AM1.5G) offers 16.6 mA/cm² above the band gap of 1.92 eV, of which a film 500 nm thick on a mirror, with no reflection at its front, absorbs 11.3. With only the radiative loss of a perfect absorber with that gap, a film's efficiency would be 16.7%. That is as uncertain as the absorption near the edge.", "The shift exceeds the gap that it corrects, so the strength of the absorption near the edge is uncertain. With an empty 5f shell, the real absorption can begin far under HSE06's gap. UO₃'s begins about 1 eV under it (Wei et al., Chem. Sci. 16, 6744, 2025), and uranyl salts absorb from 2.5 eV (Skrodzki et al., Sci. Rep. 8, 11629, 2018), though our HSE06 gives UO₂F₂ a gap of 5.0 eV. If p, d or f levels of uranium form a band edge, spin–orbit coupling mixes them, which can brighten a weak or forbidden transition, though not one that parity forbids. r²SCAN+rVV10 misplaces the f levels of uranium, so the transitions from or to them are unreliable.", "Spin–orbit coupling, which is left out, narrows the least direct gap by 0.21 eV, and may move the onsets by as much. The absorption at 589 nm could then be much stronger.", "The remaining notes are on the crystal's structure and ground state.", "At its size, the gap in r²SCAN+rVV10 is typically 20 to 40% too narrow, by our tests, and can be under half the real one."]}, "run_times": {"this_property": ["HSE06 single point with band energies (11 atoms, 60 k-points, bands at 6 k-points): 2.5 min on 16 vCPUs (AMD EPYC).", "r²SCAN+rVV10 single point with independent-particle optics (11 atoms, 5×5×5 k-mesh, 153 bands, k·p interpolation between the k-points): 47 s on 16 vCPUs (Intel Xeon).", "r²SCAN+rVV10 single point with independent-particle optics (11 atoms, 5×5×5 k-mesh, 1 k-point for the optics, 40 empty bands): 35 s on 16 vCPUs (Intel Xeon).", "Together these used 62 vCPU-minutes."]}}